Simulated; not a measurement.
{"formula": "Cs2Ga2TeS3", "space_group": "Cm", "property": "electric field gradients and quadrupole couplings", "method": {"name": "r²SCAN+rVV10", "program": "dft", "known_error": "In our tests on 74 crystals, 83 quadrupole couplings of various elements lay typically 10% from the measured ones, and within 25% four times in five, though small ones can be far off."}, "notes": ["The gradients are for atoms at rest. Vzz is the tensor's principal value of largest size. A coupling is the size of eQVzz/h, for the isotope's tabulated quadrupole moment Q (Stone, IAEA, INDC(NDS)-0833, 2021). A site's number counts its element's sites in the structure's order.", "Spin–orbit coupling is left out, which can move the gradients at and beside Te. In our tests it moved some heavy elements' by next to nothing, and Bi's in Bi₂Se₃ by over half.", "The remaining notes are on the crystal's structure and ground state.", "The gap in r²SCAN+rVV10 is typically 20 to 30% too narrow, by our tests.", "With spin–orbit coupling a gap in r²SCAN+rVV10 is usually too narrow, so it needn't be nearer the real one than the gap without."], "values": {"sites": {"Cs": {"Vzz_1e21_V_per_m2": 5.11, "asymmetry": 0.39, "isotope": "133Cs", "quadrupole_coupling_size_MHz": 0.424, "highest_NQR_line_MHz": 0.089}, "Ga1": {"Vzz_1e21_V_per_m2": -2.81, "asymmetry": 0.68, "Vzz_axis": "at 20° to its shortest bond (to S)", "isotope": "69Ga", "quadrupole_coupling_size_MHz": 11.6, "highest_NQR_line_MHz": 6.25}, "Ga2": {"Vzz_1e21_V_per_m2": -2.02, "asymmetry": 0.59, "Vzz_axis": "at 26° to its shortest bond (to S)", "isotope": "69Ga", "quadrupole_coupling_size_MHz": 8.34, "highest_NQR_line_MHz": 4.41}, "Te": {"Vzz_1e21_V_per_m2": -34.9, "asymmetry": 0.28}, "S1": {"Vzz_1e21_V_per_m2": -9.44, "asymmetry": 0.69, "isotope": "33S", "quadrupole_coupling_size_MHz": 15.8, "highest_NQR_line_MHz": 8.53}, "S2": {"Vzz_1e21_V_per_m2": -9.76, "asymmetry": 0.42, "isotope": "33S", "quadrupole_coupling_size_MHz": 16.4, "highest_NQR_line_MHz": 8.43}}}, "structure": {"cell": {"a": 8.707, "b": 11.965, "c": 6.106, "beta": 124.24}, "sites": [["Cs", "4b", 0, 0.1956, 0], ["Ga", "2a", 0.4966, 0, 0.7075], ["Ga", "2a", 0.5035, 0, 0.2259], ["Te", "2a", 0.208, 0, 0.7352], ["S", "2a", 0.7298, 0, 0.1444], ["S", "4b", 0.0115, 0.3543, 0.4779]], "relaxed_in": "r²SCAN+rVV10", "starting_structure": "a calculated one from the Open Quantum Materials Database"}, "ground_state": {"method": "r²SCAN+rVV10", "program": "dft", "energy_above_hull_meV_per_atom": 37, "magnetic_order": "none"}, "notes_on_the_results": {"notes": ["By Löwdin's projections, Ga1's p orbital along the axis of Vzz holds 0.56 electrons, and the two across it 0.60 each on average; Ga2's p orbital along the axis of Vzz holds 0.55 electrons, and the two across it 0.59 each on average. These counts move charge from anions to cations, so they compare only between sites with like neighbours, and to about 0.03 electron. In our tests an imbalance of under 0.2 electron followed the gradient poorly.", "The remaining notes are on the crystal's structure and ground state.", "The crystal's relaxation began in space group P1 with 8 atoms in the primitive cell, and ended within 0.03 Å of the higher symmetry of space group Cm."]}, "run_times": {"this_property": ["r²SCAN+rVV10 single point with electric field gradients (8 atoms, 150 k-points): 15 s on 16 vCPUs (Intel Xeon).", "r²SCAN+rVV10 single point (8 atoms, 150 k-points): 22 s on 16 vCPUs (Intel Xeon).", "Together these used 9.9 vCPU-minutes."]}}